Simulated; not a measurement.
{"formula": "SrNpTiO6", "space_group": "P-31c", "property": "magnetic ground state among collinear orders", "method": {"name": "r²SCAN+U (U = 1 eV on Np and 1.4 eV on Ti)", "program": "dft", "known_error": "Our tests don't give its error for the magnetic order of a compound of Np or Pu, and it can choose the wrong order, or give one to a crystal that really has none."}, "notes": ["The moments are spins alone, and a site's is that within a sphere whose radius is about 0.4 of its atom's shortest bond.", "The values with spin–orbit coupling rest on a further run, with no atom moved and the spins started along c. All the others leave it out. A small change in an actinide's spin doesn't show that the coupling matters little.", "The moments on neptunium are the spins alone, without the orbital moment, which opposes the spin and is usually as large or larger. The real moments on neptunium, and their order, may be quite different, or they may vanish.", "With spin–orbit coupling a gap in r²SCAN+U is usually too narrow, so it needn't be nearer the real one than the gap without."], "caution": "Some of these results are doubtful; see the notes after them.", "structure": {"cell": {"a": 5.414, "c": 10.494}, "sites": [["Sr", "2b", 0, 0, 0], ["Np", "2c", "1/3", "2/3", 0.25], ["Ti", "2d", "2/3", "1/3", 0.25], ["O", "12i", 0.0121, 0.3796, 0.6476]], "relaxed_in": "r²SCAN+U (U = 1 eV on Np and 1.4 eV on Ti)", "starting_structure": "a calculated one from the Alexandria database"}, "values": {"magnetic_order": "ferromagnetic", "kind_of_order_is_decided_in_this_method": false, "net_moment_μB_per_formula_unit": 1.0, "magnetisation_T": 0.088, "site_moments_μB": {"Np": 1.05, "O": -0.05}, "with_spin_orbit": {"sizes_of_spin_moments_μB": {"Np": 0.96}, "net_spin_moment_μB_per_formula_unit": 0.94}, "without_it_on_the_same_k_points": {"sizes_of_spin_moments_μB": {"Np": 1.05}, "net_spin_moment_μB_per_formula_unit": 1.0}, "list_of_orders": [{"order": "spins opposed in 2/3 of the Np–Np pairs at 5.41 Å and 1/3 at 6.11 Å", "energy_meV_per_magnetic_atom": -0.1}, {"order": "spins opposed in 2/3 of the Np–Np pairs at 5.41 Å and half at 6.11 Å", "energy_meV_per_magnetic_atom": 0.0}, {"order": "spins opposed in 2/3 of the Np–Np pairs at 5.41 Å and 2/3 at 6.11 Å", "energy_meV_per_magnetic_atom": 0.0}, {"order": "parallel spins", "energy_meV_per_magnetic_atom": 0}]}, "ground_state": {"method": "r²SCAN+U", "program": "dft", "energy_above_hull_meV_per_atom": 42}, "notes_on_the_results": {"notes": ["By their coarse meshes of k-points, the list's energies can be several meV off.", "The lowest orders that were compared lie within 1 meV per magnetic atom of each other, so in this method the crystal would order only below about 10 K, if at all, unless other pairs of spins couple more strongly.", "The magnetic order is undecided, since the lowest states are too close to rank with confidence. One of them has opposed spins and no net moment, and the values are for another.", "This is the lowest state found from seven collinear starts. The list's distances and energies, per Np, are from rougher runs with fewer k-points, on the structure relaxed from parallel spins. The differences below zero are too small for those runs to tell, and the lowest had no final run. The gap depends on the order: in r²SCAN+U and on the same k-points, another state, with opposed spins and no net moment, has a gap that is 0.09 eV wider. The list leaves out further states, from 0.0 up.", "The electrons with a U may settle in several states, and this is the lowest that a search found in this cell."]}}